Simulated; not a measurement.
{"material": "KNbO₃/NaTaO₃ on SrTiO₃(001)", "family": "junctions of perovskite oxides", "design": {"substrate": "SrTiO3", "face": "001", "first": "KNbO3", "second": "NaTaO3"}, "junction": "KNbO₃/NaTaO₃ on SrTiO₃(001)", "structure": "perovskite", "substrate": "SrTiO₃", "face": "(001)", "method": {"program": "dft", "version": "0.2.0 for most permittivities and relaxations of superlattices", "settings": "PAW at 520 eV. Each layer is relaxed in r²SCAN as a strained bulk crystal. Its band edges are those of a dielectric-dependent hybrid, which is PBE0 with its share of exact exchange set once to the inverse of the layer's electronic permittivity in r²SCAN. r²SCAN adds the shifts from a finer k-mesh and from spin–orbit coupling. The potentials at the atoms of an r²SCAN superlattice line up the two layers, whose middles are held while the interfaces relax, and the barriers are the mean of its two interfaces'."}, "check_against_measurements": {"summary": "The barrier for holes was compared with five measured junctions (Schafranek et al., 2011; Treske et al., 2015; Baniecki et al., 2017; Kim et al., 2019; Hoffmann et al., 2026), which are too few for a verdict. Two of the five are photoemission values that their authors think 0.3 and 0.4 eV too small, and two more junctions were left out since laboratories disagree. Its mean error was 0.58 eV in a value, more than the measured values' mean size of 0.34 eV, and 0.43 eV in a change between two junctions, which beats predicting no change (0.73 eV) only through one of the five. Two barriers calculated as 1.1 eV were measured as 0.16 and 0.30 eV, and one calculated as −0.54 eV as 0.15 eV. HSE06, which hadn't been chosen beforehand, did better on the same five, with 0.37 eV in a value and 0.16 eV in a change. The barrier for electrons did worse than predicting no change, with a mean error of 1.2 eV on six junctions, whose values were derived from valence offsets and gaps, or from tunnelling fits that their authors call underestimates (Kim et al., 2017 and 2019; Cho et al., 2021). Alloys and the gaps are unchecked.", "properties": {"barrier for holes": {"bar": "missed, with too few cases, an error in a change of 0.43 eV, against a bar of 0.35 and 0.73 for predicting no change, and an error in a value of 0.58 eV, against a bar of 0.17", "least_change_taken_as_resolved": "0.75 eV"}}, "failed": {"barrier for electrons": "an error in a change of 0.83 eV, against a bar of 0.13 and 0.27 for predicting no change"}}, "warnings": "An alloy is one small ordered cell, the interfaces are undoped, and the atoms don't vibrate. Whether a layer could be grown, or would relax its strain, separate or take another structure, is untested. Each bulk layer keeps a centre of inversion, so a ferroelectric is calculated unpolarised. The superlattice's free planes can polarise. In five junctions with a titanate, barring their moves in the plane changed the r²SCAN line-up by up to 0.05 eV. Relaxed in the DFT code's r²SCAN, eleven alloys' lattice constants lay from 0.1% below to 0.8% above the interpolated ones, so an alloy's strains can be out by that much. Two B cations in equal amounts are in rock-salt order, whose gap may be far from a random alloy's. The layers share an AO plane at one interface and a BO₂ plane at the other, and the barriers are the mean of the two. Those planes leave no charge even where the cations' valences differ, so any electron gas is left out.", "definitions": "The barrier for electrons is the second layer's conduction edge less the first's, and that for holes is the first's valence edge less the second's. Of the four methods, the last is the result, and the only one that the check against measurements speaks of. The substrate only sets the lattice in the plane. Strain is positive under tension, against a lattice that in an alloy is interpolated linearly between calculated ones.", "barriers_from_the_first_layer_into_the_second_eV": {"r²SCAN": {"electrons": 1.018, "holes": 0.145}, "HSE06": {"electrons": 1.119, "holes": 0.134}, "dielectric-dependent hybrid": {"electrons": 1.197, "holes": 0.327}, "that hybrid with spin–orbit coupling": {"electrons": 1.13, "holes": 0.339}}, "calculated_alignment": "straddling (type I)", "layers": [{"material": "KNbO₃", "is_an_ordered_model_of_an_alloy": false, "strains_along_the_cell_vectors_in_the_plane_percent": [-2.26, -2.26], "principal_strains_in_the_plane_percent": [-2.26, -2.26], "strain_along_the_growth_percent": 0.91, "mean_bonds_A": {"Nb–O": 1.974}, "mean_B_O_B_angles_degrees": {"in the plane": 179.7, "across the plane": 179.9}, "electronic_permittivity_r2scan": 5.63, "share_of_exact_exchange": 0.178, "orbitals_of_the_edges_r2scan": {"valence": {"O 2p": 0.999}, "conduction": {"Nb 4d": 1.0}}, "gap_eV": {"r²SCAN": 2.002, "HSE06": 2.894, "dielectric-dependent hybrid": 3.028, "that hybrid with spin–orbit coupling": 2.983}, "structure_before_relaxing_A": {"symbols": ["O", "O", "O", "O", "O", "O", "O", "O", "O", "O", "O", "O", "Nb", "Nb", "Nb", "Nb", "K", "K", "K", "K"], "cell": [[5.524, 0.0, 0.0], [0.0, 5.524, 0.0], [0.0, 0.0, 8.102603]], "positions": [[1.2429, 1.5191, -0.202594], [4.0049, 1.2429, 0.202594], [1.5191, 4.2811, -0.202594], [4.2811, 4.0049, 0.202594], [0.276161, 0.0, 2.025651], [2.485839, 2.762, 2.025651], [1.2429, 1.5191, 4.253895], [4.0049, 1.2429, 3.848708], [1.5191, 4.2811, 4.253895], [4.2811, 4.0049, 3.848708], [-0.276161, 0.0, 6.076952], [3.038161, 2.762, 6.076952], [0.0, 0.0, 0.0], [2.762, 2.762, 0.0], [0.0, 0.0, 4.051302], [2.762, 2.762, 4.051302], [2.762, 0.0, 2.025651], [0.0, 2.762, 2.025651], [2.762, 0.0, 6.076952], [0.0, 2.762, 6.076952]]}, "structure_after_relaxing_A": {"symbols": ["O", "O", "O", "O", "O", "O", "O", "O", "O", "O", "O", "O", "Nb", "Nb", "Nb", "Nb", "K", "K", "K", "K"], "cell": [[5.524, 0.0, 0.0], [0.0, 5.524, 0.0], [0.0, 0.0, 8.064634]], "positions": [[1.378053, 1.383935, 8.0637], [4.140053, 1.378065, 0.000934], [1.383947, 4.145935, 8.0637], [4.145947, 4.140065, 0.000934], [0.001094, 0.00026, 2.016159], [2.760906, 2.76226, 2.016159], [1.378053, 1.383935, 4.033251], [4.140053, 1.378065, 4.031383], [1.383947, 4.145935, 4.033251], [4.145947, 4.140065, 4.031383], [5.522906, -0.00026, 6.048476], [2.763094, 2.76174, 6.048476], [0.0, -0.0, 0.0], [2.762, 2.762, 0.0], [0.0, -0.0, 4.032317], [2.762, 2.762, 4.032317], [2.762119, 2.6e-05, 2.016159], [-0.000119, 2.762026, 2.016159], [2.761881, -2.6e-05, 6.048476], [0.000119, 2.761974, 6.048476]]}}, {"material": "NaTaO₃", "is_an_ordered_model_of_an_alloy": false, "strains_along_the_cell_vectors_in_the_plane_percent": [0.62, 0.62], "principal_strains_in_the_plane_percent": [0.62, 0.62], "strain_along_the_growth_percent": -0.06, "mean_bonds_A": {"Ta–O": 1.984}, "mean_B_O_B_angles_degrees": {"in the plane": 158.7, "across the plane": 157.6}, "electronic_permittivity_r2scan": 4.75, "share_of_exact_exchange": 0.211, "orbitals_of_the_edges_r2scan": {"valence": {"O 2p": 0.993}, "conduction": {"O 2p": 0.014, "Ta 5d": 0.986}}, "gap_eV": {"r²SCAN": 3.165, "HSE06": 4.148, "dielectric-dependent hybrid": 4.553, "that hybrid with spin–orbit coupling": 4.452}, "structure_before_relaxing_A": {"symbols": ["O", "O", "O", "O", "O", "O", "O", "O", "O", "O", "O", "O", "Ta", "Ta", "Ta", "Ta", "Na", "Na", "Na", "Na"], "cell": [[5.524, 0.0, 0.0], [0.0, 5.524, 0.0], [0.0, 0.0, 7.736289]], "positions": [[1.2429, 1.5191, -0.193383], [4.0049, 1.2429, 0.193383], [1.5191, 4.2811, -0.193383], [4.2811, 4.0049, 0.193383], [0.276234, 0.0, 1.934072], [2.485766, 2.762, 1.934072], [1.2429, 1.5191, 4.061527], [4.0049, 1.2429, 3.674761], [1.5191, 4.2811, 4.061527], [4.2811, 4.0049, 3.674761], [-0.276234, 0.0, 5.802216], [3.038234, 2.762, 5.802216], [0.0, 0.0, 0.0], [2.762, 2.762, 0.0], [0.0, 0.0, 3.868144], [2.762, 2.762, 3.868144], [2.762, 0.0, 1.934072], [0.0, 2.762, 1.934072], [2.762, 0.0, 5.802216], [0.0, 2.762, 5.802216]]}, "structure_after_relaxing_A": {"symbols": ["O", "O", "O", "O", "O", "O", "O", "O", "O", "O", "O", "O", "Ta", "Ta", "Ta", "Ta", "Na", "Na", "Na", "Na"], "cell": [[5.524, 0.0, 0.0], [0.0, 5.524, 0.0], [0.0, 0.0, 7.760217]], "positions": [[1.204579, 1.555827, 7.489258], [3.966579, 1.206173, 0.270959], [1.557421, 4.317827, 7.489258], [4.319421, 3.968173, 0.270959], [0.378922, 0.065236, 1.940054], [2.383078, 2.827236, 1.940054], [1.204579, 1.555827, 4.151068], [3.966579, 1.206173, 3.609149], [1.557421, 4.317827, 4.151068], [4.319421, 3.968173, 3.609149], [5.145078, -0.065236, 5.820163], [3.140922, 2.696764, 5.820163], [0.0, 0.0, 0.0], [2.762, 2.762, 0.0], [0.0, 0.0, 3.880108], [2.762, 2.762, 3.880108], [2.784828, -0.115817, 1.940054], [-0.022828, 2.646183, 1.940054], [2.739172, 0.115817, 5.820163], [0.022828, 2.877817, 5.820163]]}}], "superlattice": {"thicknesses_A": {"KNbO₃": 22.2, "NaTaO₃": 25.2}, "atoms_held": [1, 3, 6, 8, 11, 14, 17, 20, 23, 26, 29, 31, 34, 36, 39, 42, 45, 48, 51, 53, 56, 59, 63, 66, 70, 73, 76, 79, 82, 85, 89, 92, 95, 98, 102, 105, 108, 111, 115, 118], "structure_before_relaxing_A": {"symbols": ["O", "O", "O", "O", "O", "O", "O", "O", "O", "O", "O", "O", "O", "O", "O", "O", "O", "O", "O", "O", "O", "O", "O", "O", "O", "O", "O", "O", "O", "O", "O", "O", "O", "Nb", "Nb", "Nb", "Nb", "Nb", "Nb", "Nb", "Nb", "Nb", "Nb", "Nb", "K", "K", "K", "K", "K", "K", "K", "K", "K", "K", "K", "O", "O", "O", "O", "O", "O", "O", "O", "O", "O", "O", "O", "O", "O", "O", "O", "O", "O", "O", "O", "O", "O", "O", "O", "O", "O", "O", "O", "O", "O", "O", "O", "O", "O", "O", "O", "O", "O", "O", "Ta", "Ta", "Ta", "Ta", "Ta", "Ta", "Ta", "Ta", "Ta", "Ta", "Ta", "Ta", "Ta", "Na", "Na", "Na", "Na", "Na", "Na", "Na", "Na", "Na", "Na", "Na", "Na", "Na"], "cell": [[5.524, 0.0, 0.0], [0.0, 5.524, 0.0], [0.0, 0.0, 47.398449]], "positions": [[1.378053, 1.383935, 47.397515], [1.378053, 1.383935, 8.0637], [1.378053, 1.383935, 16.128334], [4.140053, 1.378065, 8.065568], [4.140053, 1.378065, 16.130202], [1.383947, 4.145935, 47.397515], [1.383947, 4.145935, 8.0637], [1.383947, 4.145935, 16.128334], [4.145947, 4.140065, 8.065568], [4.145947, 4.140065, 16.130202], [0.001094, 0.00026, 2.016159], [0.001094, 0.00026, 10.080793], [0.001094, 0.00026, 18.145427], [2.760906, 2.76226, 2.016159], [2.760906, 2.76226, 10.080793], [2.760906, 2.76226, 18.145427], [1.378053, 1.383935, 4.033251], [1.378053, 1.383935, 12.097885], [1.378053, 1.383935, 20.162519], [4.140053, 1.378065, 4.031383], [4.140053, 1.378065, 12.096017], [4.140053, 1.378065, 20.160651], [1.383947, 4.145935, 4.033251], [1.383947, 4.145935, 12.097885], [1.383947, 4.145935, 20.162519], [4.145947, 4.140065, 4.031383], [4.145947, 4.140065, 12.096017], [4.145947, 4.140065, 20.160651], [5.522906, 5.52374, 6.048476], [5.522906, 5.52374, 14.11311], [2.763094, 2.76174, 6.048476], [2.763094, 2.76174, 14.11311], [2.763094, 2.76174, 22.177744], [0.0, 0.0, -0.0], [0.0, 0.0, 8.064634], [0.0, 0.0, 16.129268], [2.762, 2.762, 8.064634], [2.762, 2.762, 16.129268], [0.0, 0.0, 4.032317], [0.0, 0.0, 12.096951], [0.0, 0.0, 20.161585], [2.762, 2.762, 4.032317], [2.762, 2.762, 12.096951], [2.762, 2.762, 20.161585], [2.762119, 2.6e-05, 2.016159], [2.762119, 2.6e-05, 10.080793], [2.762119, 2.6e-05, 18.145427], [5.523881, 2.762026, 2.016159], [5.523881, 2.762026, 10.080793], [5.523881, 2.762026, 18.145427], [2.761881, 5.523974, 6.048476], [2.761881, 5.523974, 14.11311], [0.000119, 2.761974, 6.048476], [0.000119, 2.761974, 14.11311], [0.000119, 2.761974, 22.177744], [1.204579, 1.555827, 23.846839], [1.204579, 1.555827, 31.607056], [1.204579, 1.555827, 39.367273], [3.966579, 1.206173, 24.388757], [3.966579, 1.206173, 32.148974], [3.966579, 1.206173, 39.909191], [3.966579, 1.206173, 0.270959], [1.557421, 4.317827, 23.846839], [1.557421, 4.317827, 31.607056], [1.557421, 4.317827, 39.367273], [4.319421, 3.968173, 24.388757], [4.319421, 3.968173, 32.148974], [4.319421, 3.968173, 39.909191], [4.319421, 3.968173, 0.270959], [0.378922, 0.065236, 26.057852], [0.378922, 0.065236, 33.818069], [0.378922, 0.065236, 41.578286], [2.383078, 2.827236, 26.057852], [2.383078, 2.827236, 33.818069], [2.383078, 2.827236, 41.578286], [1.204579, 1.555827, 28.268866], [1.204579, 1.555827, 36.029083], [1.204579, 1.555827, 43.7893], [3.966579, 1.206173, 27.726947], [3.966579, 1.206173, 35.487164], [3.966579, 1.206173, 43.247381], [1.557421, 4.317827, 28.268866], [1.557421, 4.317827, 36.029083], [1.557421, 4.317827, 43.7893], [4.319421, 3.968173, 27.726947], [4.319421, 3.968173, 35.487164], [4.319421, 3.968173, 43.247381], [5.145078, 5.458764, 22.177744], [5.145078, 5.458764, 29.937961], [5.145078, 5.458764, 37.698178], [5.145078, 5.458764, 45.458395], [3.140922, 2.696764, 29.937961], [3.140922, 2.696764, 37.698178], [3.140922, 2.696764, 45.458395], [0.0, 0.0, 24.117798], [0.0, 0.0, 31.878015], [0.0, 0.0, 39.638232], [2.762, 2.762, 24.117798], [2.762, 2.762, 31.878015], [2.762, 2.762, 39.638232], [2.762, 2.762, 0.0], [0.0, 0.0, 27.997906], [0.0, 0.0, 35.758123], [0.0, 0.0, 43.51834], [2.762, 2.762, 27.997906], [2.762, 2.762, 35.758123], [2.762, 2.762, 43.51834], [2.784828, 5.408183, 26.057852], [2.784828, 5.408183, 33.818069], [2.784828, 5.408183, 41.578286], [5.501172, 2.646183, 26.057852], [5.501172, 2.646183, 33.818069], [5.501172, 2.646183, 41.578286], [2.739172, 0.115817, 22.177744], [2.739172, 0.115817, 29.937961], [2.739172, 0.115817, 37.698178], [2.739172, 0.115817, 45.458395], [0.022828, 2.877817, 29.937961], [0.022828, 2.877817, 37.698178], [0.022828, 2.877817, 45.458395]]}, "structure_after_relaxing_A": {"symbols": ["O", "O", "O", "O", "O", "O", "O", "O", "O", "O", "O", "O", "O", "O", "O", "O", "O", "O", "O", "O", "O", "O", "O", "O", "O", "O", "O", "O", "O", "O", "O", "O", "O", "Nb", "Nb", "Nb", "Nb", "Nb", "Nb", "Nb", "Nb", "Nb", "Nb", "Nb", "K", "K", "K", "K", "K", "K", "K", "K", "K", "K", "K", "O", "O", "O", "O", "O", "O", "O", "O", "O", "O", "O", "O", "O", "O", "O", "O", "O", "O", "O", "O", "O", "O", "O", "O", "O", "O", "O", "O", "O", "O", "O", "O", "O", "O", "O", "O", "O", "O", "O", "Ta", "Ta", "Ta", "Ta", "Ta", "Ta", "Ta", "Ta", "Ta", "Ta", "Ta", "Ta", "Ta", "Na", "Na", "Na", "Na", "Na", "Na", "Na", "Na", "Na", "Na", "Na", "Na", "Na"], "cell": [[5.524, 0.0, 0.0], [0.0, 5.524, 0.0], [0.0, 0.0, 47.398449]], "positions": [[1.267969, 1.493126, 47.26616], [1.378053, 1.383935, 8.0637], [1.350544, 1.394839, 16.113619], [4.140053, 1.378065, 8.065568], [4.111135, 1.364771, 16.137715], [1.519186, 4.26724, 47.255854], [1.383947, 4.145935, 8.0637], [1.348384, 4.126582, 16.109501], [4.145947, 4.140065, 8.065568], [4.113386, 4.156593, 16.137395], [0.070024, -0.002257, 2.035081], [0.001094, 0.00026, 10.080793], [0.033442, -0.006997, 18.13663], [2.691595, 2.766748, 2.021643], [2.760906, 2.76226, 10.080793], [2.716688, 2.761779, 18.134108], [1.371432, 1.400649, 4.068704], [1.378053, 1.383935, 12.097885], [1.436495, 1.311247, 20.224511], [4.160071, 1.410905, 4.017687], [4.140053, 1.378065, 12.096017], [4.154367, 1.377233, 20.071988], [1.39202, 4.162377, 4.072056], [1.383947, 4.145935, 12.097885], [1.365452, 4.109721, 20.218877], [4.124017, 4.170845, 4.019506], [4.145947, 4.140065, 12.096017], [4.145522, 4.131264, 20.10722], [5.51168, 5.525938, 6.055925], [5.522906, 5.52374, 14.11311], [2.773909, 2.762441, 6.052505], [2.763094, 2.76174, 14.11311], [2.882363, 2.69866, 22.133187], [-0.039473, 0.027668, 0.011701], [0.0, 0.0, 8.064634], [0.04957, 0.009849, 16.12061], [2.762, 2.762, 8.064634], [2.806317, 2.772256, 16.126369], [-0.000706, -0.056457, 4.036237], [0.0, 0.0, 12.096951], [-0.006338, 0.066704, 20.14215], [2.7535, 2.706625, 4.043973], [2.762, 2.762, 12.096951], [2.767671, 2.826435, 20.149587], [2.755525, -0.018094, 2.045707], [2.762119, 2.6e-05, 10.080793], [2.771862, 0.015531, 18.136096], [5.518791, 2.738844, 2.04828], [5.523881, 2.762026, 10.080793], [5.529674, 2.779344, 18.131932], [2.761456, 5.512866, 6.057091], [2.761881, 5.523974, 14.11311], [-0.00195, 2.750874, 6.05702], [0.000119, 2.761974, 14.11311], [0.010047, 2.795607, 22.110422], [1.231886, 1.560002, 24.032959], [1.204579, 1.555827, 31.607056], [1.200643, 1.561292, 39.367789], [3.998137, 1.230597, 24.294924], [3.966579, 1.206173, 32.148974], [3.959204, 1.200226, 39.903742], [4.016108, 1.242984, 0.121575], [1.615126, 4.367928, 23.89187], [1.557421, 4.317827, 31.607056], [1.56183, 4.32319, 39.36687], [4.344852, 3.973703, 24.306804], [4.319421, 3.968173, 32.148974], [4.327698, 3.962409, 39.903353], [4.29492, 3.993425, 0.112176], [0.325317, 0.008204, 26.065829], [0.378922, 0.065236, 33.818069], [0.366645, 0.073979, 41.571473], [2.454989, 2.870667, 26.063854], [2.383078, 2.827236, 33.818069], [2.398412, 2.838179, 41.573278], [1.200551, 1.561555, 28.235998], [1.204579, 1.555827, 36.029083], [1.166606, 1.605987, 43.748112], [3.951651, 1.182372, 27.733493], [3.966579, 1.206173, 35.487164], [3.947859, 1.200564, 43.276113], [1.574975, 4.324497, 28.276849], [1.557421, 4.317827, 36.029083], [1.59586, 4.368048, 43.750674], [4.3543, 3.934843, 27.777452], [4.319421, 3.968173, 35.487164], [4.33967, 3.961935, 43.281838], [5.342097, 5.53905, 22.138859], [5.149166, 5.467483, 29.943373], [5.145078, 5.458764, 37.698178], [5.24597, 5.484856, 45.457548], [3.138865, 2.679728, 29.943883], [3.140922, 2.696764, 37.698178], [3.043605, 2.70843, 45.46173], [0.028745, -0.010808, 24.113937], [0.0, 0.0, 31.878015], [-0.000976, -0.000773, 39.632136], [2.760896, 2.765152, 24.121557], [2.762, 2.762, 31.878015], [2.763673, 2.76135, 39.634352], [2.759013, 2.795684, 0.016391], [-0.010105, 0.016023, 28.004285], [0.0, 0.0, 35.758123], [0.011146, -0.014954, 43.506913], [2.771722, 2.787258, 28.009716], [2.762, 2.762, 35.758123], [2.746617, 2.747462, 43.513616], [2.765943, 5.444922, 26.027313], [2.784828, 5.408183, 33.818069], [2.783315, 5.400099, 41.582491], [5.529034, 2.671072, 26.061126], [5.501172, 2.646183, 33.818069], [5.502096, 2.637827, 41.583371], [2.789086, 0.097881, 22.115311], [2.738354, 0.131524, 29.940598], [2.739172, 0.115817, 37.698178], [2.757732, 0.095325, 45.482954], [0.025798, 2.884577, 29.931213], [0.022828, 2.877817, 37.698178], [-0.018474, 2.847133, 45.484524]]}}, "run_times": ["r²SCAN relaxation of a strained layer in the DFT code, 4 runs (20 atoms): 18 to 55 s each on 16 vCPUs (AMD EPYC).", "r²SCAN bands and permittivity of a strained layer in the DFT code, 2 runs (20 atoms): 45 to 104 s each on 16 vCPUs (AMD EPYC, Intel Xeon).", "r²SCAN, HSE06, dielectric-dependent hybrid and spin–orbit levels of a strained layer in the DFT code, 2 runs (20 atoms): 104 to 133 s each on 16 vCPUs (AMD EPYC).", "r²SCAN relaxation of the superlattice (120 atoms): 329 s on 16 vCPUs (Intel Xeon)."]}